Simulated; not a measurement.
{"formula": "Cs2SnSb2", "space_group": "Ibam", "property": "refractive index and optical absorption", "method": {"name": "r²SCAN+rVV10 by independent particles, moved to HSE06's gap, without excitons, local fields, phonons or spin–orbit coupling", "program": "dft", "known_error": "In our tests on 54 crystals with direct gaps over 1.2 eV, it missed the refractive index measured below the gap by 3% on average, while Abbe numbers were about a quarter too high, and absorption near the edge was often only half the measured."}, "notes": ["If p, d or f levels of Sb form a band edge, spin–orbit coupling mixes them, which can brighten a weak or forbidden transition, though not one that parity forbids, and can shrink the spread between polarisations.", "The onsets share the error of HSE06's gap. In our tests on 150 semiconductors to which it gave 1 to 4 eV, HSE06 missed the measured gap by 0.3 eV on average, and was up to about 1 eV too narrow in ionic ones.", "Coordinates of k are in the reciprocal axes of the conventional cell.", "The remaining notes are on the crystal's structure and ground state.", "Without spin–orbit coupling, a narrow gap in r²SCAN+rVV10 of a compound of Sb, Te, Hg or Tl can be too wide as well as too narrow."], "caution": "Some of these results are doubtful; see the notes after them.", "values": {"refractive_index_at_long_wavelengths": 2.68, "electronic_permittivity": 7.2, "refractive_index_at_589_nm": 3.03, "refractive_index_at_589_nm_by_polarisation": {"along a": 2.8, "along b": 2.93, "along c": 3.35}, "birefringence_at_long_wavelengths": 0.424, "birefringence_at_589_nm": 0.554, "abbe_number": null, "onset_of_direct_absorption_at_1_per_μm_eV": 1.48, "onset_above_band_gap_eV": 0.27, "onset_of_direct_absorption_at_10_per_μm_eV": 1.73, "direct_absorption_at_589_nm_per_μm": 5.8, "efficiency_of_an_ideal_solar_cell_0.5_μm_thick_by_direct_absorption_percent": 25.1}, "structure": {"cell": {"a": 8.05, "b": 15.502, "c": 7.447}, "sites": [["Cs", "8j", 0.1694, 0.358, 0], ["Sn", "4a", 0, 0, 0.25], ["Sb", "8j", 0.1768, 0.1037, 0]], "relaxed_in": "r²SCAN+rVV10", "starting_structure": "a calculated one, made by putting other elements into a structure from the Materials Project or the Crystallography Open Database and relaxing it with the learned potential PET-OMat"}, "ground_state": {"method": "r²SCAN+rVV10", "program": "dft", "energy_above_hull_meV_per_atom": 0, "magnetic_order": "none"}, "notes_on_the_results": {"notes": ["Every transition is moved up by 0.36 eV, which makes the least direct gap 1.41 eV, as in HSE06. The band gap in HSE06 is 1.21 eV, and without phonons nothing is absorbed between the two.", "The transition across r²SCAN+rVV10's least direct gap, at a point near k = (0, 0.93, 0.38), is weak: its Kane energy 2|p|²/m is 0.02 eV, as a mean over polarisations (0.00 along a, 0.05 along b and 0.00 along c). The first transition at that point whose mean Kane energy is 1 eV or more lies 1.28 eV higher.", "Some polarisation reaches 1 per μm at 1.45 eV, and at 1.61 eV all of them do, a spread of 0.16 eV. By axis, it is first reached at 1.61 eV along a, 1.45 eV along b and 1.47 eV along c.", "Up to 8 eV, the mean ε₂, smoothed by 0.1 eV, has peaks of 2.6 at 1.8 eV, 11 at 3.3 eV and 11 at 4.1 eV.", "Light of 589 nm lies above the direct gap, so the index there is the real part of a complex one, which we haven't tested and which can change fast with the wavelength. The mean index rises by 0.5346 from 656 to 486 nm, for an Abbe number of 3.8, which doesn't count, since the crystal absorbs at or near those wavelengths.", "Sunlight (AM1.5G) offers 39.4 mA/cm² above the band gap of 1.21 eV, of which a film 500 nm thick on a mirror, with no reflection at its front, absorbs 30.0 by direct transitions. With only the radiative loss of a perfect absorber with that gap, a film's efficiency would be 25.1%."]}, "run_times": {"this_property": ["HSE06 single point with band energies (10 atoms, 32 k-points, bands at 6 k-points): 29 s on 16 vCPUs (Intel Xeon).", "r²SCAN+rVV10 single point with independent-particle optics (10 atoms, 75 k-points, 138 bands, k·p interpolation between the k-points): 1.8 min on 4 vCPUs (Intel Xeon).", "r²SCAN+rVV10 single point with independent-particle optics (10 atoms, 75 k-points, 1 k-point for the optics, 20 empty bands): 66 s on 4 vCPUs (Intel Xeon).", "Together these used 19 vCPU-minutes."]}}